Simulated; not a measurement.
{"material": "amorphous Ni₆₂N₂₃Mo₁₅", "nominal_atomic_percent": {"Mo": 15.0, "N": 23.0, "Ni": 62.0}, "how_its_cells_were_made": "The learned potential PET-MAD-S 1.6 cooled 6 melts of about 100 atoms (starting temperature 2500 to 2800 K) at 55 to 61 K/ps, with its pressure corrected to DFT's, to 45% of their starting temperature, and then to 300 K in a few ps. VASP, in r²SCAN at one k-point, without spin, then relaxed each glass's atoms and volume at 0 K. Springs keep nitrogen atoms from pairing while a cell is hot, so a real melt might lose that nitrogen as gas. So fast a quench leaves more disorder than a real glass has, and the composition may really crystallise or unmix.", "cell": "Number 5 of 6. One cell's values scatter about the glass's.", "atoms_in_the_cell": {"Mo": 15, "N": 22, "Ni": 61}, "structure": {"method": "A learned potential's quench, relaxed in r²SCAN by VASP.", "cubic_cell_side_angstrom": 10.171, "positions_angstrom": {"Mo": [[8.62, 3.88, 7.91], [1.8, 0.14, 6.51], [1.65, 8.5, 3.5], [6.48, 6.68, 2.81], [5.73, 9.35, 1.07], [10.13, 6.75, 6.25], [1.74, 1.41, 3.59], [8.54, 6.84, 9.56], [5.01, 6.61, 6.0], [0.05, 3.85, 5.59], [7.72, 3.11, 0.67], [4.21, 5.82, 0.86], [8.71, 1.34, 4.78], [4.31, 9.15, 5.54], [9.27, 9.75, 7.48]], "N": [[10.0, 1.43, 3.2], [5.03, 7.5, 1.68], [9.15, 7.79, 7.67], [7.54, 6.53, 1.1], [2.87, 8.71, 6.84], [0.46, 3.89, 7.8], [5.45, 7.96, 7.32], [7.44, 2.52, 8.9], [9.51, 3.65, 1.24], [0.36, 7.43, 4.46], [4.33, 9.1, 9.79], [8.68, 2.69, 6.2], [10.08, 0.34, 5.87], [0.27, 6.62, 10.14], [3.49, 5.55, 6.6], [2.62, 9.98, 4.47], [3.0, 1.54, 7.06], [5.17, 2.52, 5.28], [7.55, 5.48, 8.52], [5.61, 7.88, 4.54], [8.9, 5.27, 6.24], [5.82, 0.14, 2.77]], "Ni": [[5.97, 3.49, 8.23], [4.0, 10.08, 3.15], [4.46, 3.98, 6.12], [7.24, 1.11, 7.59], [4.63, 3.34, 0.22], [2.89, 4.02, 1.75], [9.87, 3.37, 3.16], [2.5, 6.17, 5.0], [4.23, 5.11, 8.37], [9.79, 9.82, 2.64], [9.63, 9.58, 0.21], [8.46, 5.19, 2.06], [0.66, 7.88, 1.28], [5.9, 4.29, 2.02], [5.37, 9.61, 8.22], [9.41, 9.0, 4.99], [7.47, 9.46, 9.42], [2.81, 9.07, 8.68], [2.39, 7.0, 7.36], [6.86, 2.93, 5.84], [2.0, 4.61, 7.02], [4.57, 7.38, 8.97], [3.33, 1.8, 1.91], [2.04, 4.0, 3.89], [7.99, 8.36, 1.34], [1.69, 10.16, 1.3], [7.01, 5.45, 6.71], [3.85, 0.67, 10.11], [3.27, 8.39, 1.14], [2.47, 4.32, 9.64], [10.07, 1.72, 1.3], [3.8, 2.49, 8.41], [0.62, 5.16, 1.2], [6.94, 9.75, 5.87], [7.25, 7.94, 7.48], [2.27, 6.71, 9.88], [7.4, 9.51, 3.41], [6.46, 5.29, 10.03], [0.53, 5.51, 8.7], [2.29, 6.37, 2.36], [0.43, 5.68, 3.71], [4.08, 7.64, 3.41], [7.46, 3.1, 3.34], [1.44, 2.37, 7.91], [4.92, 1.25, 6.6], [8.95, 1.38, 9.25], [5.74, 1.81, 1.91], [7.83, 0.66, 1.27], [6.05, 1.37, 9.65], [2.43, 2.58, 5.66], [0.1, 3.36, 9.72], [9.06, 7.47, 3.22], [4.11, 5.27, 3.41], [6.02, 1.19, 4.3], [7.41, 7.5, 5.01], [8.39, 5.26, 4.46], [6.12, 4.84, 4.47], [2.05, 2.15, 0.09], [1.0, 0.39, 9.06], [4.26, 2.92, 3.76], [0.56, 8.06, 8.7]]}}, "density": {"method": "The volume that VASP's r²SCAN gave after the learned potential's quench.", "known_error": "Against 31 measured amorphous metals it was 3% high on average, and its root-mean-square error in a change was 9%.", "g_per_cm3": 8.41}, "resistivity": {"method": "Calculated by the Kubo–Greenwood formula, in r²SCAN without spin, by our plane-wave PAW DFT code, at 500 eV on a shifted 3×3×3 mesh. The formula's delta function is broadened to a half-width of 0.1 eV at 1/e of its height. The conductivity is averaged over the axes. The structure is VASP's relaxed one, with no thermal motion, so the temperature enters only by the Fermi function. Spin–orbit coupling, localisation beyond the cell, and a real sample's impurities, voids and surfaces are left out.", "known_error": "It narrowly missed our bar on 93 measured amorphous metals with under 40% of Mn, Fe and Co. It was about 10% low on average, and the root-mean-square error of the logarithm was 26% (32% among films), against 53% for one constant. By a split made afterwards, the 71 that are based on transition metals give 21% against 28%, with 83% of clearly different pairs in the right order, where our bar is 85%. All ten that measure over 300 µΩ cm came out at 0.4 to 0.7 of that. Only one of the 93 held nitrogen, and none was a boride or phosphide of an early transition metal.", "at_300_k_microohm_cm": 159.0, "at_other_broadenings_microohm_cm": {"0.05 eV": 163.0, "0.2 eV": 154.0, "0.4 eV": 148.0}, "notes_on_the_results": {"cautions": ["Among the checked alloys that were calculated at 100 to 200 µΩ cm, one constant did as well as this method (22%), so a small difference from another such alloy may not be real."]}}, "density_of_states": {"method": "Our sums over the same levels, in r²SCAN without spin, by our plane-wave PAW DFT code, each broadened by exp(−x²/s²) with s = 0.15 eV, and counting both spins.", "known_error": "It wasn't checked against measurements. A measured Sommerfeld coefficient is larger than the bare one, by the electrons' coupling to vibrations and spins.", "at_the_fermi_level_per_ev_and_atom": 0.87}, "run_times": ["r²SCAN ground state and Kubo–Greenwood sums in our DFT code (98 atoms): 170 s on 16 vCPUs (AMD EPYC)."]}